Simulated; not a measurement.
{"formula": "Ba2As2Se5", "space_group": "P2_1", "property": "relaxed structure and formation energy", "method": {"name": "r²SCAN+rVV10", "program": "dft", "known_error": "On compounds with a large volume per atom in our tests, it missed measured formation enthalpies by 0.06 eV per atom and volumes by 1.7% on average. Its competing phases and elements may have used any of our builds. Put on one zero, their energies agreed within 0.13 meV per atom in nine of ten, but about one magnetic run in fifty ended in another state."}, "notes": ["A learned potential took the relaxation's first steps, and DFT finished it. No distortion of lower symmetry was looked for, except any that an order of spins or orbitals brings, so the crystal may be unstable against one.", "The hull is built from a list of measured and predicted phases of these elements, in the same method. Most of those were relaxed by a learned potential and then loosely by DFT, which in a few left the potential's cell as it was.", "A label such as Ba1 counts that element's sites, in the structure's order.", "The formation energy is relative to bcc Ba, grey As and trigonal Se.", "Our list of phases has no other structure of this formula, so none was compared.", "The gap in r²SCAN+rVV10 is typically 20 to 30% too narrow, by our tests."], "values": {"formation_energy_eV_per_atom": -1.222, "energy_above_hull_meV_per_atom": 0, "cohesive_energy_eV_per_atom": 3.9, "band_gap_eV": 1.24, "gap_is_direct": false, "least_direct_gap_eV": 1.27, "density_g_per_cm3": 5.19, "volume_Å3_per_atom": 29.15, "magnetic_order": "none", "dimensions_of_bonding": 3, "is_polar": true, "nearest_neighbours_Å": {"As–Se": 2.35, "Ba–Se": 3.26}, "neighbours": {"Ba1": "9 Se at 3.26 to 4.04 Å", "Ba2 and Ba4": "9 Se at 3.29 to 3.72 Å", "Ba3": "9 Se (8 at 3.27 to 3.50 and 1 at 4.09 Å)", "As1": "3 Se (1 at 2.35, 1 at 2.37 and 1 at 2.44 Å) and 1 As at 2.83 Å", "As2": "3 Se (1 at 2.37, 1 at 2.40 and 1 at 2.41 Å) [AsSe₃ trigonal pyramid]", "As3": "3 Se (1 at 2.40, 1 at 2.50 and 1 at 2.56 Å) and 1 As at 2.83 Å", "As4": "3 Se (1 at 2.38, 1 at 2.48 and 1 at 2.52 Å) [AsSe₃ trigonal pyramid]", "Se1 and Se5": "1 As at 2.35 to 2.37 Å and 3 Ba at 3.29 to 3.52 Å", "Se2, Se3, Se4, Se6, Se8 and Se9": "1 As at 2.37 to 2.44 Å and 4 Ba at 3.26 to 3.72 Å", "Se7 and Se10": "2 As at 2.48 to 2.56 Å (92° apart) and 3 Ba (2 at 3.42 to 3.57 and 1 at 4.04 to 4.09 Å)"}, "shortest_distances_of_other_pairs_Å": {"Ba–As": 3.73}, "lowest_mixture_of_other_formulas": [{"formula": "BaAsSe3", "space_group": "P2_1/c", "share_of_atoms": 0.833, "formation_energy_eV_per_atom": -1.089, "structure_is_by_analogy": true}, {"formula": "BaSe", "space_group": "Fm-3m", "share_of_atoms": 0.111, "formation_energy_eV_per_atom": -2.395, "structure_is_from": "the Materials Project"}, {"formula": "As", "share_of_atoms": 0.056}], "energy_above_that_mixture_meV_per_atom": -48}, "measured": ["Measured at 293 K: a = 9.499 Å, b = 12.396 Å, c = 10.069 Å and β = 117.51° (Cordier et al., Revue de Chimie Minerale 22, 93, 1985; COD 1518077). The relaxed volume is 0.2% smaller. In the measured cell, the relaxed fractional coordinates put every atom within 0.04 Å of its measured place.", "Measured: band gap 1.45 eV (monoclinic Ba2As2Se5 type, powder, diffuse reflectance).", "Measured: volume 29.21 Å³/atom (293 K, diffraction)."], "structure": {"cell": {"a": 9.501, "b": 12.396, "c": 10.056, "beta": 117.61}, "sites": [["Ba", "2a", 0.0789, 0, 0.1434], ["Ba", "2a", 0.1759, 0.6577, 0.3456], ["Ba", "2a", 0.3308, 0.1611, 0.6469], ["Ba", "2a", 0.4169, 0.5078, 0.8408], ["As", "2a", 0.0368, 0.4259, 0.5126], ["As", "2a", 0.2185, 0.736, 0.007], ["As", "2a", 0.2296, 0.8509, 0.7494], ["As", "2a", 0.3996, 0.3087, 0.2619], ["Se", "2a", 0.042, 0.2486, 0.0184], ["Se", "2a", 0.0499, 0.6089, 0.6065], ["Se", "2a", 0.1162, 0.3309, 0.7404], ["Se", "2a", 0.2128, 0.0186, 0.8612], ["Se", "2a", 0.2602, 0.4091, 0.4714], ["Se", "2a", 0.2982, 0.5556, 0.1024], ["Se", "2a", 0.3359, 0.8932, 0.5692], ["Se", "2a", 0.3727, 0.8309, 0.2377], ["Se", "2a", 0.4368, 0.1328, 0.3688], ["Se", "2a", 0.4937, 0.2792, 0.0727]], "relaxed_in": "r²SCAN+rVV10", "before_relaxation": {"source": "a measured one from the Crystallography Open Database", "space_group": "P2_1", "cell": {"a": 9.499, "b": 12.396, "c": 10.069, "beta": 117.51}, "sites": [["Ba", "2a", 0.0776, 0, 0.1411], ["Ba", "2a", 0.1757, 0.6584, 0.3453], ["Ba", "2a", 0.3306, 0.1625, 0.6449], ["Ba", "2a", 0.4168, 0.5088, 0.841], ["As", "2a", 0.0358, 0.4278, 0.5129], ["As", "2a", 0.219, 0.7365, 0.008], ["As", "2a", 0.2307, 0.8509, 0.7493], ["As", "2a", 0.3995, 0.3106, 0.2618], ["Se", "2a", 0.0406, 0.2481, 0.0172], ["Se", "2a", 0.0509, 0.6097, 0.6078], ["Se", "2a", 0.1166, 0.331, 0.7391], ["Se", "2a", 0.2153, 0.0184, 0.86], ["Se", "2a", 0.2588, 0.4108, 0.4703], ["Se", "2a", 0.2992, 0.5579, 0.1023], ["Se", "2a", 0.3378, 0.8939, 0.5709], ["Se", "2a", 0.3719, 0.8312, 0.2367], ["Se", "2a", 0.4364, 0.1344, 0.3676], ["Se", "2a", 0.4923, 0.2806, 0.0741]]}}, "notes_on_the_results": {"notes": ["Its formula gives only the ratio of its atoms. Judged by their distances, some form As2Se4 groups.", "Through its 9 Se, each Ba shares faces with 5 Ba and 0 to 1 As, edges with 2 to 3 As, and corners with 8 Ba and 3 to 5 As. Through their 3 Se, As1 and As2 each share a face with 1 Ba, edges with 3 Ba, and corners with 2 Ba. Through their 3 Se, As3 and As4 each share edges with 2 Ba and 1 As, and corners with 6 Ba.", "The relaxed crystal is itself among the listed phases, one from the Materials Project, and the Materials Project or the COD lists a sample in its space group.", "No moments survive from a start with parallel spins.", "The band gap is indirect, from a point near k = (0.03, 0.24, 0.09) to a point near k = (0.49, 0.41, −0.51). The least direct gap lies at a point near k = (0, 0.14, 0.09). Here k is in the reciprocal axes of the conventional cell."]}, "run_times": {"relaxation_and_ground_state": ["The learned potential PET-MAD, first guess at the structure, which DFT may not use (36 atoms): 16 s on 4 vCPUs (AMD EPYC).", "r²SCAN+rVV10 single point, 2 runs (36 atoms): 46 s (40 k-points) and 62 s (12 k-points, spin-polarised) on 16 vCPUs (AMD EPYC).", "r²SCAN+rVV10 relaxation (36 atoms, 12 k-points, 8 steps): 63 s on 16 vCPUs (AMD EPYC).", "r²SCAN+rVV10 single point with band energies, 4 runs (36 atoms, 12 k-points): from 43 s (bands at 17 k-points) to 2.0 min (bands at 71 k-points) on 16 vCPUs (AMD EPYC), summing to 6.0 min.", "Together these used 2.4 vCPU-hours."]}}